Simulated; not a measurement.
{"formula": "Zr2SnC", "space_group": "P6_3/mmc", "property": "relaxed structure and ground state", "method": {"name": "PBE0", "program": "dft", "in_general": "The crystal is relaxed with density functional theory in a plane-wave PAW code, using PBE0, a hybrid functional with a quarter of exact exchange, with spin. DFT starts from a learned potential's guess (PET-MAD or PET-OMat) where that lies near the starting structure, and from the starting structure too where the guess goes far. A few collinear magnetic orders are tried wherever a moment survives, and the relaxation keeps the starting symmetry unless such an order lowers it. All this is at 0 K, for perfectly ordered crystals, without zero-point energy, spin–orbit coupling, a Hubbard U or long-range dispersion forces. Here r²SCAN relaxes each crystal first and searches its magnetic orders. PBE0 then relaxes it again on a coarser k-mesh, and its energy is corrected to the usual mesh by the change that r²SCAN shows between the two. In HSE06, where we tested it, that leaves an error of about 2 meV per atom in an insulator, and up to 20 in a metal. Where both functionals give a crystal no moments and a gap of over 0.15 eV, and r²SCAN shows that the coarser mesh displaces its structure, that is corrected in the same way."}, "notes": ["PBE0 began from r²SCAN's result, and ran on a coarser k-mesh. Its energy is corrected to the usual mesh by the change that r²SCAN shows between the two, which in a metal leaves it uncertain by 5 to 20 meV per atom."], "values": {"volume_Å3_per_atom": 17.81, "density_g_per_cm3": 7.3, "formation_energy_eV_per_atom": -0.907, "band_gap_eV": 0.0, "magnetic_order": "none"}, "structure": {"cell": {"a": 3.349, "c": 14.675}, "sites": [["Zr", "4f", "1/3", "2/3", 0.5851], ["Sn", "2c", "1/3", "2/3", 0.25], ["C", "2a", 0, 0, 0]], "relaxed_in": "PBE0", "starting_structure": "a calculated one from the Materials Project", "before_relaxation": {"space_group": "P6_3/mmc", "cell": {"a": 3.377, "c": 14.655}, "sites": [["Zr", "4f", "1/3", "2/3", 0.5849], ["Sn", "2c", "1/3", "2/3", 0.25], ["C", "2a", 0, 0, 0]]}}, "notes_on_the_results": {"notes": ["Relaxed Zr₂SnC: space group P6_3/mmc, 8 atoms in the primitive cell, 17.81 Å³ per atom, 7.30 g/cm³", "Neighbours: Zr has 3 C at 2.30 Å, 3 Sn at 3.10 Å and 9 Zr (3 at 3.16 and 6 at 3.35 Å). Sn has 6 Zr at 3.10 Å and 6 Sn at 3.35 Å [anticuboctahedron]. C has 6 Zr at 2.30 Å [CZr₆ octahedron, angles 87 to 93°].", "Formation energy: −0.907 eV per atom, from hcp Zr (space group P6_3/mmc), grey Sn (space group Fd-3m) and graphite (space group P6_3/mmc).", "Magnetism: no moments. No lower state with moments came from a search in r²SCAN.", "r²SCAN had relaxed the crystal to 18.08 Å³ per atom.", "Band gap (PBE0): none, so it is a metal."]}, "run_times": {"this_calculation": ["r²SCAN single point, 7 runs (8 atoms): from 7 s (363 k-points, light settings) to 21 s (900 k-points) on 4 vCPUs (Intel Xeon), summing to 92 s.", "r²SCAN relaxation, 2 runs (8 atoms): 14 s (363 k-points, 5 steps) and 41 s (900 k-points, 4 steps) on 4 vCPUs (Intel Xeon).", "PBE0 relaxation (8 atoms, 128 k-points, 5 steps): 4.0 min on 16 vCPUs (Intel Xeon).", "Together these used 74 vCPU-minutes."]}}